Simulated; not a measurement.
{"material": "amorphous Hf₀.₇Ta₀.₃O₂.₁₅ on monolayer MoS₂", "family": "amorphous insulators on monolayer channels", "design": {"channel": "MoS2", "host": "Hf", "guest": "Ta", "share": 0.3, "nitrogen": 0}, "what": "one periodic stack of amorphous Hf₀.₇Ta₀.₃O₂.₁₅ and monolayer MoS₂, with two interfaces", "formula": "Hf24Mo12Ta10H8O77S24", "method": "A stack is periodic, with one perfect trigonal prismatic sheet of 12 formula units between the two faces of a film of the insulator. The film was melted and quenched alone by the learned potential PET-MAD, with every mass set to 25 u, and four hydrogens on each face, which extra anions balance (two H₂O in an oxide). Restraints kept it within 21 Å, the anions apart, and each hydrogen on an anion near its face. That potential, with D3's dispersion, laid the sheet on the film and set the stack's height. Then r²SCAN+rVV10 relaxed its atoms for up to about eight steps at Γ, and r²SCAN at one other k-point lined up the sheet and the film's middle by the potentials at their atoms. The insulator's edges are medians over 6 cells of the glass alone, which PET-MAD quenched and r²SCAN relaxed. They are from PBE0 with 1/ε∞ of exact exchange, in one snapshot of PET-MAD's zero-point and 300 K vibrations. The sheet is cut from the 2H crystal, as r²SCAN+rVV10 relaxes that. Its edges are the free sheet's in HSE06, each moved as spin–orbit coupling moves r²SCAN's. The code is our DFT code, but for the crystal, the spin–orbit shifts and the glass's ε∞, which are VASP's.", "check_against_measurements": {"summary": "This method failed its check, against 20 barriers for holes by photoemission on MoS₂ and WS₂ of one or more layers. A change of insulator was 1.31 eV off (root mean square), where 0.5 was allowed and predicting no change gives 1.28. The values were 1.0 eV off, and the worst, one each of TiO₂ and ZnO, 2.5 eV. Three changes of channel on silica were 0.95 eV off, against 0.57. Six conduction edges by internal photoemission were from 0.4 eV too low to 1.4 eV too high. These figures are from before hydrogen was tethered to the anions in the melt. The channel's gap, which the barrier for electrons subtracts, is unchecked, as are the density, the permittivity and the bonds.", "properties": {}}, "caveats": ["The barriers rest on the dipoles of the film's faces, which the potential and the assumed amount of hydrogen set, and the standard errors leave that out. The potential feels no long-range field, and nothing keeps a film unpolarised. So a stack's barriers are for the film's middle, between faces whose own can differ by 2 eV. An insulator that is grown on a sheet may meet it quite differently, and its screening of the sheet's gap isn't included.", "A stack has a gap if r²SCAN gives it over 0.3 eV at its one k-point. The others are averaged in, and the mean is unsound if they are the majority.", "By our own rule, a cell is partly crystallised if its cations' strongest Bragg peak is over half a perfect crystal's. Glassy ones have 0.15 to 0.4 of it, and some lie between.", "The hybrid's gaps of these glasses can miss those of real films by about 2 eV either way. Silica's is 9.9 eV against a measured 8.9 (Afanas'ev and Stesmans, 2000).", "The quick quench leaves defects in some films, such as molecules of water, or silicon with under four anions."], "against_photoemission": "This very pair wasn't compared. In the check's HfO₂ on multilayer MoS₂, the barrier for holes is 0.19 eV above the median of 2 series of measurements (whose values span 0.2 eV). This design may miss by another amount.", "this_stack": {"electron_barrier_ev": 1.82, "hole_barrier_ev": 1.862, "r2scan_gap_at_one_k_point_ev": 2.116}, "mean_of_all_stacks": {"electron_barrier_ev": 1.835, "hole_barrier_ev": 1.841, "percent_with_a_gap": 100.0}, "partly_crystallised": false, "strongest_bragg_peak_of_the_cations": 0.245, "closest_pair_across_without_hydrogen": {"atoms": "S–O", "angstrom": 3.0}, "hydrogens_on_no_anion": 0, "oxygens_with_two_or_more_hydrogens": 1, "quench_ps": 13.8, "structure_from_learned_potential": {"lattice_angstrom": [[11.0, 0.0, 0.0], [-5.5, 9.526, 0.0], [0.0, 0.0, 24.51]], "sites_fractional": [["Mo", 0.1594, 0.654, 0.0552], ["S", 0.8256, 0.3199, 0.9921], ["S", 0.8244, 0.3191, 0.119], ["Mo", 0.3255, 0.9878, 0.0555], ["S", 0.9923, 0.6536, 0.9922], ["S", 0.9929, 0.6552, 0.1182], ["Mo", 0.1562, 0.151, 0.056], ["S", 0.8261, 0.8212, 0.9922], ["S", 0.8262, 0.821, 0.1193], ["Mo", 0.3253, 0.4879, 0.0553], ["S", 0.9914, 0.1522, 0.9928], ["S", 0.9914, 0.1532, 0.1196], ["Mo", 0.4927, 0.8213, 0.0556], ["S", 0.1581, 0.4862, 0.9921], ["S", 0.1595, 0.4874, 0.1186], ["Mo", 0.4933, 0.32, 0.0554], ["S", 0.1591, 0.9875, 0.9919], ["S", 0.1593, 0.9871, 0.1193], ["Mo", 0.6602, 0.6541, 0.0556], ["S", 0.3232, 0.3183, 0.9935], ["S", 0.325, 0.3207, 0.1174], ["Mo", 0.8256, 0.9871, 0.056], ["S", 0.4932, 0.6542, 0.9924], ["S", 0.4929, 0.6545, 0.1188], ["Mo", 0.6584, 0.1533, 0.0554], ["S", 0.3259, 0.8213, 0.992], ["S", 0.3256, 0.8213, 0.1187], ["Mo", 0.8255, 0.4864, 0.0557], ["S", 0.4924, 0.1537, 0.9919], ["S", 0.4923, 0.1538, 0.1188], ["Mo", 0.993, 0.8218, 0.0554], ["S", 0.6605, 0.4874, 0.9922], ["S", 0.6592, 0.4872, 0.1191], ["Mo", 0.9917, 0.3189, 0.0558], ["S", 0.6597, 0.9877, 0.9923], ["S", 0.6588, 0.9878, 0.1191], ["O", 0.5415, 0.7557, 0.5105], ["O", 0.5976, 0.1649, 0.7149], ["Ta", 0.2429, 0.0152, 0.5451], ["O", 0.9507, 0.7618, 0.7402], ["Ta", 0.8541, 0.002, 0.3601], ["O", 0.7635, 0.4617, 0.7204], ["O", 0.5473, 0.483, 0.6633], ["Ta", 0.921, 0.1281, 0.8116], ["Hf", 0.9439, 0.5457, 0.3142], ["O", 0.7669, 0.3123, 0.6211], ["Ta", 0.3562, 0.6885, 0.8219], ["O", 0.0777, 0.0434, 0.6829], ["O", 0.1961, 0.6101, 0.8584], ["O", 0.9136, 0.3488, 0.7223], ["O", 0.8341, 0.1136, 0.6416], ["Hf", 0.5504, 0.9071, 0.4038], ["O", 0.4176, 0.1992, 0.6487], ["O", 0.5683, 0.2912, 0.5452], ["O", 0.3661, 0.8762, 0.3804], ["O", 0.9953, 0.5049, 0.2281], ["Hf", 0.9064, 0.4852, 0.6626], ["O", 0.2609, 0.5848, 0.6949], ["O", 0.7034, 0.6709, 0.3709], ["Hf", 0.7034, 0.9087, 0.6728], ["Hf", 0.0536, 0.4985, 0.492], ["Ta", 0.737, 0.2882, 0.7615], ["Hf", 0.0186, 0.8725, 0.3086], ["O", 0.828, 0.8288, 0.6644], ["O", 0.8099, 0.4903, 0.3786], ["O", 0.6697, 0.9446, 0.3379], ["Ta", 0.1974, 0.5438, 0.6138], ["O", 0.7705, 0.3461, 0.2938], ["O", 0.8389, 0.0355, 0.7359], ["Hf", 0.0269, 0.8751, 0.8075], ["O", 0.6628, 0.6075, 0.7798], ["O", 0.263, 0.693, 0.4765], ["O", 0.9096, 0.9668, 0.2915], ["O", 0.377, 0.5434, 0.7912], ["O", 0.4322, 0.4498, 0.436], ["O", 0.1631, 0.4408, 0.4366], ["O", 0.2035, 0.0355, 0.7862], ["O", 0.8717, 0.8067, 0.4896], ["Hf", 0.5388, 0.4337, 0.8157], ["Ta", 0.5459, 0.4022, 0.4911], ["Hf", 0.725, 0.6309, 0.7022], ["Hf", 0.278, 0.1385, 0.7165], ["O", 0.95, 0.8984, 0.3856], ["O", 0.9179, 0.9646, 0.8357], ["O", 0.4815, 0.456, 0.8885], ["O", 0.9094, 0.1062, 0.5389], ["Hf", 0.8651, 0.6919, 0.4229], ["O", 0.3487, 0.5076, 0.6222], ["O", 0.0073, 0.6382, 0.4628], ["O", 0.2141, 0.4917, 0.5379], ["Hf", 0.3949, 0.3546, 0.6085], ["O", 0.566, 0.7139, 0.7019], ["O", 0.5186, 0.9723, 0.4824], ["Ta", 0.3434, 0.1986, 0.3028], ["Hf", 0.2048, 0.8003, 0.4276], ["Hf", 0.3161, 0.801, 0.6872], ["O", 0.8608, 0.6318, 0.6406], ["O", 0.9412, 0.6957, 0.2691], ["O", 0.3236, 0.7387, 0.5984], ["O", 0.0494, 0.74, 0.367], ["O", 0.079, 0.2383, 0.7684], ["O", 0.4743, 0.1429, 0.322], ["Hf", 0.0145, 0.1896, 0.6911], ["Hf", 0.3963, 0.5096, 0.7106], ["Ta", 0.8817, 0.238, 0.5783], ["O", 0.521, 0.3883, 0.3417], ["O", 0.006, 0.2454, 0.8735], ["O", 0.8577, 0.3088, 0.501], ["Hf", 0.7782, 0.9024, 0.5129], ["O", 0.519, 0.9427, 0.6528], ["O", 0.475, 0.6929, 0.4082], ["O", 0.2703, 0.1938, 0.5532], ["O", 0.2057, 0.0144, 0.2838], ["O", 0.7163, 0.542, 0.4753], ["O", 0.7723, 0.1712, 0.8095], ["O", 0.0568, 0.7689, 0.8624], ["O", 0.6727, 0.1506, 0.4061], ["Hf", 0.6438, 0.1818, 0.4853], ["O", 0.5082, 0.7975, 0.8693], ["O", 0.4054, 0.328, 0.7568], ["O", 0.1065, 0.6611, 0.6595], ["O", 0.3981, 0.0087, 0.5736], ["O", 0.0866, 0.8927, 0.5829], ["O", 0.6746, 0.8763, 0.5896], ["Hf", 0.5657, 0.1511, 0.632], ["O", 0.4565, 0.4748, 0.5369], ["O", 0.0513, 0.335, 0.6294], ["O", 0.2402, 0.9323, 0.6874], ["O", 0.7547, 0.9555, 0.4375], ["Hf", 0.0234, 0.8331, 0.6619], ["O", 0.0051, 0.486, 0.5755], ["O", 0.3565, 0.8085, 0.7661], ["Hf", 0.504, 0.8837, 0.5609], ["O", 0.2511, 0.2975, 0.6766], ["O", 0.0849, 0.4915, 0.3279], ["O", 0.2234, 0.9598, 0.4724], ["O", 0.2279, 0.2349, 0.3473], ["O", 0.666, 0.1055, 0.5632], ["O", 0.9628, 0.1948, 0.3641], ["O", 0.3536, 0.5101, 0.3255], ["O", 0.5371, 0.2627, 0.4401], ["O", 0.3914, 0.2942, 0.2367], ["Hf", 0.1538, 0.3751, 0.3607], ["Ta", 0.5079, 0.5471, 0.3677], ["Hf", 0.3757, 0.5822, 0.4808], ["O", 0.6561, 0.3434, 0.8178], ["Hf", 0.6388, 0.2888, 0.3623], ["H", 0.0787, 0.4981, 0.2242], ["H", 1.0, 0.5724, 0.2013], ["H", 0.76, 0.2965, 0.2604], ["H", 0.3548, 0.2938, 0.2007], ["H", 0.0963, 0.7073, 0.8657], ["H", 0.3938, 0.4076, 0.9076], ["H", 0.0523, 0.3466, 0.8752], ["H", 0.5234, 0.7785, 0.9062]]}, "structure_after_r2scan": {"lattice_angstrom": [[11.0, 0.0, 0.0], [-5.5, 9.526, 0.0], [0.0, 0.0, 24.51]], "sites_fractional": [["Mo", 0.1174, 0.6061, 0.0536], ["S", 0.7837, 0.2719, 0.9902], ["S", 0.7838, 0.272, 0.1179], ["Mo", 0.2834, 0.9393, 0.0541], ["S", 0.9501, 0.6056, 0.99], ["S", 0.9506, 0.6069, 0.1168], ["Mo", 0.1157, 0.1045, 0.0542], ["S", 0.7835, 0.7725, 0.99], ["S", 0.7835, 0.7714, 0.1178], ["Mo", 0.284, 0.4395, 0.0534], ["S", 0.9489, 0.1036, 0.9907], ["S", 0.9498, 0.1051, 0.1182], ["Mo", 0.4496, 0.7721, 0.0544], ["S", 0.1165, 0.4389, 0.99], ["S", 0.1179, 0.439, 0.117], ["Mo", 0.4511, 0.2726, 0.0536], ["S", 0.1169, 0.9394, 0.99], ["S", 0.1164, 0.9386, 0.1179], ["Mo", 0.6172, 0.6053, 0.0537], ["S", 0.2824, 0.2708, 0.9903], ["S", 0.2834, 0.2724, 0.1166], ["Mo", 0.7834, 0.9383, 0.0545], ["S", 0.4508, 0.607, 0.9903], ["S", 0.4503, 0.605, 0.1176], ["Mo", 0.6169, 0.106, 0.0541], ["S", 0.284, 0.7733, 0.9903], ["S", 0.2829, 0.7723, 0.118], ["Mo", 0.7837, 0.4385, 0.0541], ["S", 0.4504, 0.1055, 0.9901], ["S", 0.4502, 0.1062, 0.1177], ["Mo", 0.9503, 0.773, 0.0536], ["S", 0.6186, 0.4389, 0.9902], ["S", 0.6171, 0.4388, 0.1177], ["Mo", 0.9501, 0.2714, 0.054], ["S", 0.6169, 0.9387, 0.991], ["S", 0.6165, 0.939, 0.118], ["O", 0.5533, 0.7707, 0.5101], ["O", 0.6148, 0.1841, 0.7133], ["Ta", 0.2577, 0.034, 0.5446], ["O", 0.9635, 0.7773, 0.7405], ["Ta", 0.8633, 0.0105, 0.3606], ["O", 0.7863, 0.4816, 0.7217], ["O", 0.5607, 0.4963, 0.6649], ["Ta", 0.9297, 0.1349, 0.8126], ["Hf", 0.9551, 0.5576, 0.315], ["O", 0.7843, 0.328, 0.6203], ["Ta", 0.3954, 0.725, 0.8213], ["O", 0.0863, 0.0608, 0.6841], ["O", 0.2476, 0.6691, 0.8635], ["O", 0.929, 0.3601, 0.7197], ["O", 0.8496, 0.1254, 0.641], ["Hf", 0.5608, 0.9182, 0.4044], ["O", 0.4262, 0.2132, 0.6489], ["O", 0.5859, 0.3056, 0.5476], ["O", 0.3772, 0.8886, 0.3812], ["O", 0.0097, 0.5109, 0.2302], ["Hf", 0.9231, 0.5034, 0.6611], ["O", 0.2761, 0.6034, 0.6955], ["O", 0.7141, 0.6855, 0.3712], ["Hf", 0.7146, 0.9235, 0.6734], ["Hf", 0.069, 0.5167, 0.4942], ["Ta", 0.7519, 0.3051, 0.7607], ["Hf", 0.0301, 0.8838, 0.3082], ["O", 0.8385, 0.8436, 0.6657], ["O", 0.8185, 0.5037, 0.3785], ["O", 0.6784, 0.9543, 0.3386], ["Ta", 0.2133, 0.5622, 0.6152], ["O", 0.7819, 0.3569, 0.2949], ["O", 0.8468, 0.0518, 0.7366], ["Hf", 0.041, 0.8865, 0.8083], ["O", 0.6653, 0.6126, 0.7796], ["O", 0.2745, 0.7071, 0.4775], ["O", 0.9162, 0.9728, 0.2918], ["O", 0.391, 0.5636, 0.7929], ["O", 0.4465, 0.463, 0.4376], ["O", 0.1776, 0.4531, 0.4387], ["O", 0.2157, 0.0473, 0.7864], ["O", 0.8811, 0.8161, 0.4902], ["Hf", 0.5423, 0.4394, 0.8167], ["Ta", 0.5582, 0.414, 0.4933], ["Hf", 0.7388, 0.6457, 0.7035], ["Hf", 0.2852, 0.1526, 0.7167], ["O", 0.9627, 0.9104, 0.3859], ["O", 0.9254, 0.9694, 0.8347], ["O", 0.4649, 0.4393, 0.8892], ["O", 0.9191, 0.1152, 0.5383], ["Hf", 0.8754, 0.7031, 0.4232], ["O", 0.3666, 0.5285, 0.6238], ["O", 0.0187, 0.6505, 0.4619], ["O", 0.229, 0.5068, 0.5395], ["Hf", 0.4067, 0.3725, 0.6102], ["O", 0.579, 0.7298, 0.7033], ["O", 0.5333, 0.988, 0.4828], ["Ta", 0.3534, 0.2128, 0.3038], ["Hf", 0.2157, 0.8131, 0.4281], ["Hf", 0.3307, 0.821, 0.6869], ["O", 0.8751, 0.6493, 0.6411], ["O", 0.9534, 0.7068, 0.269], ["O", 0.3367, 0.7565, 0.5988], ["O", 0.0613, 0.7525, 0.3666], ["O", 0.0893, 0.2479, 0.771], ["O", 0.4844, 0.1562, 0.322], ["Hf", 0.0252, 0.2125, 0.6929], ["Hf", 0.4111, 0.5276, 0.7126], ["Ta", 0.8942, 0.2475, 0.578], ["O", 0.5302, 0.4002, 0.3426], ["O", 0.0086, 0.2389, 0.8784], ["O", 0.8736, 0.3237, 0.5025], ["Hf", 0.7866, 0.9104, 0.5132], ["O", 0.5328, 0.9618, 0.6519], ["O", 0.4839, 0.7036, 0.4091], ["O", 0.2935, 0.2165, 0.5501], ["O", 0.2159, 0.0299, 0.2829], ["O", 0.7286, 0.5522, 0.4763], ["O", 0.7915, 0.194, 0.81], ["O", 0.0708, 0.7774, 0.862], ["O", 0.6853, 0.1642, 0.4064], ["Hf", 0.6592, 0.1966, 0.4852], ["O", 0.5636, 0.8324, 0.8612], ["O", 0.4126, 0.3418, 0.7569], ["O", 0.1217, 0.6775, 0.6611], ["O", 0.4109, 0.0247, 0.573], ["O", 0.1013, 0.9163, 0.5837], ["O", 0.6848, 0.888, 0.5903], ["Hf", 0.5793, 0.1707, 0.6305], ["O", 0.4742, 0.4939, 0.5386], ["O", 0.0638, 0.3516, 0.6277], ["O", 0.2509, 0.9485, 0.6877], ["O", 0.7656, 0.9639, 0.4374], ["Hf", 0.0348, 0.8523, 0.6622], ["O", 0.025, 0.5155, 0.576], ["O", 0.3854, 0.8355, 0.7641], ["Hf", 0.5168, 0.8991, 0.5611], ["O", 0.2605, 0.3152, 0.6771], ["O", 0.0938, 0.5018, 0.3314], ["O", 0.2347, 0.973, 0.4726], ["O", 0.24, 0.245, 0.351], ["O", 0.6791, 0.1194, 0.5634], ["O", 0.9733, 0.2035, 0.3645], ["O", 0.3615, 0.5198, 0.3274], ["O", 0.5504, 0.2764, 0.4414], ["O", 0.3941, 0.3126, 0.2379], ["Hf", 0.1636, 0.3849, 0.3634], ["Ta", 0.5181, 0.5602, 0.3689], ["Hf", 0.3877, 0.5931, 0.4823], ["O", 0.6613, 0.3524, 0.8162], ["Hf", 0.6481, 0.3008, 0.3626], ["H", 0.0983, 0.5134, 0.2273], ["H", 0.0062, 0.5704, 0.2015], ["H", 0.7755, 0.304, 0.2628], ["H", 0.3471, 0.2935, 0.203], ["H", 0.1297, 0.7346, 0.8668], ["H", 0.373, 0.4264, 0.8956], ["H", 0.0343, 0.3343, 0.8866], ["H", 0.5757, 0.8541, 0.8997]]}, "definitions": "The barrier for holes is the channel's valence edge less the insulator's, and that for electrons is the insulator's conduction edge less the channel's. By our own rule, the glass's valence edge passes over one filled level for every 20 anions, which in oxides usually puts it 0.2 to 0.7 eV under the highest, and with nitrogen can put it further. Its conduction edge passes over up to as many empty levels that are spread over fewer than ten atoms.", "run_times": ["r²SCAN and HSE06 on the channel in our DFT code, 2 runs (3 to 12 atoms): 8 to 30 s each on 16 vCPUs (AMD EPYC, Intel Xeon).", "melt, quench and vibrations of the glass with PET-MAD, 6 runs (104 atoms): 1,465 to 3,469 s each on 4 vCPUs (AMD EPYC, Intel Xeon).", "r²SCAN relaxation of the glass in our DFT code, 6 runs (104 atoms): 164 to 480 s each on 16 vCPUs (AMD EPYC).", "levels of the glass in our DFT code, once with HSE06 and twice with dielectric-dependent PBE0, 6 runs (104 atoms): 425 to 805 s each on 16 vCPUs (AMD EPYC, Intel Xeon).", "melt and quench of the film with PET-MAD, 16 runs (119 atoms): 692 to 2,290 s each on 4 vCPUs (AMD EPYC, Intel Xeon).", "relaxation of the sheet on the film with PET-MAD and D3, 16 runs (155 atoms): 461 to 688 s each on 4 vCPUs (AMD EPYC).", "r²SCAN+rVV10 relaxation of the stack in our DFT code, 16 runs (155 atoms): 71 to 231 s each on 16 vCPUs (AMD EPYC, Intel Xeon)."]}